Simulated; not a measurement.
{"subject": "Diffusion of one In adatom at an A step (with a square microfacet) of Ni(111)", "series": ["Adatoms at an A step (with a square microfacet) of Ni(111), in which the adatom changes", "In adatoms at an A step (with a square microfacet) of metals' close-packed faces, in which the substrate's metal changes"], "substrate": "The cell has Ni₈₀ and one adatom, in 10.05 × 10.36 Å at 90°, and is 24.1 Å high. It was cut from the fcc crystal (a = 3.554 Å in RPBE), with close-packed rows along x, and its lowest 40 atoms are held. The slab is the vicinal (3 2 2) face, whose straight steps have no kinks and lie only four or five rows apart. In RPBE the slab's moments of over 0.3 μB are all parallel. The clean slab was relaxed in each semilocal method, also from one random shake, which found nothing lower by over 0.02 eV. No other reconstruction was tried, whatever the real face does.", "method": {"RPBE": "Plane-wave PAW in the DFT code, with a cutoff of 420 eV (the middle of a smooth one), 3 × 3 k-points centred on Γ, Gaussian smearing of 0.15 eV extrapolated to zero, and a dipole correction. Spin is collinear, with a free moment. Each site and saddle is converged to 0.03 eV/Å on DFT's own forces, and each saddle's DFT curvature along its path is negative or nearly zero, unless a doubt says otherwise. Forces had an SCF tolerance of 1e-6 eV an atom, which is looser than the default. Each energy had the default, and the program's search for lower electronic states. In a magnetic slab that search keeps the order of the slab's moments.", "r²SCAN+rVV10": "Converged in the same way at its own lattice constant (-2.5%), with a cutoff of 510 eV. Its points began at RPBE's, and it had no search of its own for other sites or paths.", "search": "The learned potential PET-OMat-S v1.0.0, corrected to this case's 36 RPBE points, proposed the structures. From 18 unlike places it found 7 sites and traced 5 paths between sites, and 5 exchanges with one surface atom, of which DFT followed the lowest if it came within about 0.6 eV of the hops. Every energy here is DFT's, but which sites a saddle joins, and the stability of each point in other directions, rest on that corrected potential.", "left_out": "The energies have no zero-point or thermal part, and no spin–orbit coupling. The cell is neutral, and the surface has no defects but those named."}, "known_errors": ["Against 5 measured barriers along steps, r²SCAN+rVV10's median error is 35% (0.27 eV), and against 10 measured Ehrlich–Schwoebel barriers it is 0.15 eV (120% of their mean size), with 0.68 eV the worst. PBEsol's are 39% and 136%, and RPBE's 30% and 98%. Always guessing the median measured value would err by 18% and 0.05 eV (44%), so both miss our marks. It was noticed afterwards that one measured descent probably counts from a trap at the step's brink. Counted so, r²SCAN+rVV10's median error falls to 0.10 eV (85%), which still misses. Real steps have kinks, at which descent can be easier. On flat faces, mostly of metals, r²SCAN+rVV10's barriers have a median error of 26% against 87 measurements, which misses our mark of 20%.", "Against 26 measured adsorption energies of metal atoms, nearly all on metals, r²SCAN+rVV10's median error is 26% (0.53 eV; always guessing the measured median gives 15%), and it binds too strongly in 21. That misses our mark of 10%.", "A harder search from other starts, begun on another potential, was made for 7 random cases of this sort (1 slower one had not ended, and may do worse). It changed none of 27 barriers by over 0.03 eV, and 1 more had a value in only one of the searches. Rearranged structures are only met by chance, and it met one over 0.1 eV below the usual search's lowest in none of those cases.", "In 4 random cases at steps, one more layer with a finer k-mesh and more vacuum changed barriers by a mean of 0.02 eV (4% of their mean size) and at most 0.05 eV, and adsorption energies by a mean of 0.01 eV (1% or less of their mean size) and at most 0.01 eV. It changed one case's Ehrlich–Schwoebel barriers by more, from +0.09 to -0.06 eV by a hop, and from -0.07 to -0.16 by exchange. Wider terraces weren't tried. "], "meanings": "An adsorption energy is from the clean slab and the free atom, and is negative where the atom binds. The terrace's hop runs along the step, between the first and second rows behind the edge's own. A barrier for descending counts from the lowest site at the brink, or from the terrace's if the brink has none. An Ehrlich–Schwoebel barrier is the descent's saddle less that of the terrace's hop. In an exchange the adatom takes the place of an atom of the edge, and pushes it out to the step's foot. Exchange on the terrace and along the foot isn't covered, though on some (100) faces it is the terrace's easier move.", "energies_eV": {"barrier for hopping on the terrace": {"RPBE": 0.031, "r²SCAN+rVV10": 0.067}, "barrier for hopping along the step's foot": {"RPBE": 0.152, "r²SCAN+rVV10": 0.198}, "barrier for descending by a hop": {"RPBE": 0.204, "r²SCAN+rVV10": 0.258}, "Ehrlich–Schwoebel barrier, by a hop": {"RPBE": 0.218, "r²SCAN+rVV10": 0.305}, "barrier for descending by exchange": {"RPBE": 0.684, "r²SCAN+rVV10": 0.701}, "Ehrlich–Schwoebel barrier, by exchange": {"RPBE": 0.697, "r²SCAN+rVV10": 0.748}, "energy at the step's foot, from the terrace": {"RPBE": -0.478, "r²SCAN+rVV10": -0.705}, "adsorption energy at the step's foot": {"RPBE": -3.137, "r²SCAN+rVV10": -4.029}}, "rates_per_second": {"about": "At 25, 100, 250 and 400 °C, for crossing one copy of that saddle from the site that its barrier counts from, by transition-state theory with no tunnelling or recrossing. Every method takes RPBE's prefactors, which treat the adatom alone, on a held slab, as a quantum harmonic oscillator. The prefactors haven't been checked against measurements, and an error of 0.1 eV in a barrier changes a rate 49-fold at 25 °C and 5.6-fold at 400 °C.", "hopping on the terrace": {"prefactor": "7.4e11, 7.4e11, 7.4e11, 7.4e11 (from vibrations of 1.0, 1.0 and 3.0 THz at the site, and 1.3 and 3.0 THz across the saddle)", "RPBE": "2.2e11, 2.8e11, 3.7e11, 4.3e11", "r²SCAN+rVV10": "5.4e10, 9.2e10, 1.7e11, 2.3e11"}, "hopping along the step's foot": {"prefactor": "1.8e12, 1.8e12, 1.8e12, 1.8e12 (from vibrations of 1.5, 2.7 and 3.0 THz at the site, and 2.2 and 3.0 THz across the saddle)", "note": "The barrier is under 3 kT from 400 °C in RPBE. The motion is then no longer by separate hops, and the rate is only a scale.", "RPBE": "4.9e9, 1.6e10, 6.2e10, 1.3e11", "r²SCAN+rVV10": "8.2e8, 3.8e9, 2.2e10, 5.9e10"}, "descending by a hop": {"prefactor": "6.0e11, 6.0e11, 6.0e11, 6.0e11 (from vibrations of 0.7, 1.2 and 3.0 THz at the site, and 1.3 and 3.1 THz across the saddle)", "RPBE": "2.1e8, 1.1e9, 6.5e9, 1.8e10", "r²SCAN+rVV10": "2.6e7, 2.0e8, 2.0e9, 7.0e9"}, "descending by exchange": {"prefactor": "7.4e11, 7.4e11, 7.4e11, 7.4e11 (assumed to be that for hopping on the terrace, so these rates may be tenfold off or more)", "RPBE": "2.0e0, 4.3e2, 1.9e5, 5.6e6", "r²SCAN+rVV10": "1.0e0, 2.5e2, 1.3e5, 4.2e6"}}, "sites_and_saddles_in_RPBE": {"terrace site": {"nearest_neighbours_A": "1 Ni at 2.70, 2 Ni at 2.71", "distance_beyond_the_edge's_row_A": -3.56, "height_over_the_edge's_row_A": 2.34, "most_displaced_atom_of_the_slab": "Ni, by 0.02 Å", "adatom's_Bader_charge_e": 0.41, "adatom's_Hirshfeld_moment_muB_along_the_top_layer's": -0.11, "change_in_the_work_function_eV": -0.35, "atoms_around_the_adatom_A": "In 0.00 0.00 0.00; Ni -1.25 0.24 -2.38; Ni 1.28 0.24 -2.38; Ni 0.02 -1.89 -1.95; Ni 0.01 2.36 -2.79; Ni -2.50 -1.87 -1.95; Ni 2.53 -1.87 -1.95"}, "saddle on the terrace": {"energy_over_the_terrace_site_eV": 0.031, "nearest_neighbours_A": "1 Ni at 2.64, 1 Ni at 2.65, 1 Ni at 3.11, 1 Ni at 3.16", "distance_beyond_the_edge's_row_A": -3.17, "height_over_the_edge's_row_A": 2.36, "most_displaced_atom_of_the_slab": "Ni, by 0.03 Å", "adatom's_Bader_charge_e": 0.41, "adatom's_Hirshfeld_moment_muB_along_the_top_layer's": -0.11, "change_in_the_work_function_eV": -0.36, "adatom's_rough_share_of_the_motion_along_the_path": 0.99, "atoms_around_the_adatom_A": "In 0.00 0.00 0.00; Ni -0.60 0.63 -2.49; Ni 0.68 -1.52 -2.06; Ni -1.84 -1.49 -2.02; Ni 1.91 0.61 -2.44; Ni -0.59 -3.57 -1.68; Ni -3.11 0.62 -2.47; Ni 0.67 2.75 -2.89; Ni 3.18 -1.50 -2.04"}, "site at the brink": {"energy_over_the_terrace_site_eV": 0.045, "nearest_neighbours_A": "1 Ni at 2.66, 1 Ni at 2.67, 1 Ni at 2.80", "distance_beyond_the_edge's_row_A": -1.56, "height_over_the_edge's_row_A": 2.33, "most_displaced_atom_of_the_slab": "Ni, by 0.02 Å", "adatom's_Bader_charge_e": 0.39, "adatom's_Hirshfeld_moment_muB_along_the_top_layer's": -0.09, "change_in_the_work_function_eV": -0.36, "atoms_around_the_adatom_A": "In 0.00 0.00 0.00; Ni 1.26 0.09 -2.34; Ni -1.28 0.09 -2.34; Ni -0.01 -1.99 -1.97; Ni -0.01 2.20 -2.74; Ni 2.51 -1.99 -1.97; Ni -2.52 -1.99 -1.97"}, "saddle of the descent by a hop": {"energy_over_the_terrace_site_eV": 0.249, "nearest_neighbours_A": "2 Ni at 2.63", "distance_beyond_the_edge's_row_A": 0.91, "height_over_the_edge's_row_A": 2.12, "most_displaced_atom_of_the_slab": "Ni, by 0.01 Å", "adatom's_Bader_charge_e": 0.39, "adatom's_Hirshfeld_moment_muB_along_the_top_layer's": -0.1, "change_in_the_work_function_eV": -0.46, "adatom's_rough_share_of_the_motion_along_the_path": 1.0, "atoms_around_the_adatom_A": "In 0.00 0.00 0.00; Ni -1.25 0.48 -2.26; Ni 1.25 0.48 -2.26; Ni 0.00 2.56 -2.61; Ni -1.26 -1.46 -3.81; Ni 1.26 -1.46 -3.81"}, "saddle of the descent by exchange": {"energy_over_the_terrace_site_eV": 0.728, "nearest_neighbours_A": "1 Ni at 2.57, 1 Ni at 2.59, 1 Ni at 2.71, 1 Ni at 2.88", "distance_beyond_the_edge's_row_A": -0.58, "height_over_the_edge's_row_A": 1.74, "most_displaced_atom_of_the_slab": "Ni, by 1.23 Å, with its neighbours 1 Ni at 2.23, 1 Ni at 2.33, 1 Ni at 2.55, 1 In at 2.57, 1 Ni at 2.63 Å", "adatom's_Bader_charge_e": 0.32, "adatom's_Hirshfeld_moment_muB_along_the_top_layer's": -0.05, "change_in_the_work_function_eV": -0.28, "adatom's_rough_share_of_the_motion_along_the_path": 0.25, "atoms_around_the_adatom_A": "In 0.00 0.00 0.00; Ni -0.78 -1.98 -1.45; Ni 1.09 1.25 -1.99; Ni -1.46 1.21 -1.94; Ni 2.26 -0.90 -1.54; Ni -2.81 -0.85 -1.52; Ni 1.04 -0.72 -3.61; Ni -1.42 -0.73 -3.58; Ni -0.19 3.29 -2.37"}, "site at the step's foot": {"energy_over_the_terrace_site_eV": -0.478, "nearest_neighbours_A": "1 Ni at 2.65, 4 Ni at 2.74", "distance_beyond_the_edge's_row_A": 2.43, "height_over_the_edge's_row_A": 0.33, "most_displaced_atom_of_the_slab": "Ni, by 0.04 Å", "adatom's_Bader_charge_e": 0.39, "adatom's_Hirshfeld_moment_muB_along_the_top_layer's": -0.08, "change_in_the_work_function_eV": -0.16, "atoms_around_the_adatom_A": "In 0.00 0.00 0.00; Ni 0.00 -1.76 -1.98; Ni 1.26 2.30 -0.78; Ni 1.28 0.38 -2.39; Ni -1.28 0.38 -2.39; Ni -1.27 2.30 -0.78; Ni 2.51 -1.74 -2.00; Ni -2.52 -1.74 -2.00; Ni 0.00 2.52 -2.87"}, "saddle along the step's foot": {"energy_over_the_terrace_site_eV": -0.326, "nearest_neighbours_A": "1 Ni at 2.62, 1 Ni at 2.70, 1 Ni at 2.77, 1 Ni at 2.83", "distance_beyond_the_edge's_row_A": 2.72, "height_over_the_edge's_row_A": 0.33, "most_displaced_atom_of_the_slab": "Ni, by 0.10 Å", "adatom's_Bader_charge_e": 0.4, "adatom's_Hirshfeld_moment_muB_along_the_top_layer's": -0.08, "change_in_the_work_function_eV": -0.18, "adatom's_rough_share_of_the_motion_along_the_path": 0.99, "atoms_around_the_adatom_A": "In 0.00 0.00 0.00; Ni -0.07 0.70 -2.52; Ni -0.07 2.56 -0.85; Ni 1.19 -1.46 -2.03; Ni -1.32 -1.45 -2.03; Ni 2.45 0.67 -2.41; Ni -2.58 0.67 -2.41; Ni 2.44 2.58 -0.85; Ni -2.57 2.59 -0.85; Ni -0.07 -3.58 -1.63"}}, "clean_surface": {"work_function_eV": {"RPBE": 4.68, "r²SCAN+rVV10": 4.78}, "largest_Hirshfeld_moment_of_an_atom_muB": {"RPBE": 0.77, "r²SCAN+rVV10": 0.92}}, "free_atom": {"moment_muB": {"RPBE": 1.0, "r²SCAN+rVV10": 1.0}}, "run_times": ["r²SCAN+rVV10 relaxation of a bulk metal in the DFT code (1 atoms): 9 s on 8 vCPUs (AMD EPYC).", "r²SCAN+rVV10 relaxation of a clean slab (80 atoms): 1,512 s on 16 vCPUs (Intel Xeon 6975P-C).", "RPBE relaxation of a bulk metal in the DFT code (1 atoms): 8 s on 8 vCPUs (AMD EPYC).", "RPBE relaxation of a clean slab, 2 runs (80 atoms): 69 to 337 s each on 16 vCPUs (AMD EPYC).", "search for sites and paths on the learned potential PET-OMat-S v1.0.0 (81 atoms): 115 s on 8 vCPUs (Intel Xeon).", "RPBE single points that steer the search in the DFT code, 6 runs (81 atoms): 14 to 24 s each on one H100.", "search for sites and paths on the learned potential PET-OMat-S v1.0.0, corrected to the DFT points so far, 3 runs (81 atoms): 225 to 307 s each on 8 vCPUs (AMD EPYC).", "RPBE points that settle a minimum, and its search for lower states, in the DFT code, 5 runs (81 atoms): 25 to 46 s each on one H100.", "RPBE points that settle a saddle, and its search for lower states, in the DFT code, 5 runs (81 atoms): 29 to 47 s each on one H100.", "RPBE single point of a clean slab, with the search for lower states, in the DFT code (80 atoms): 314 s on 16 vCPUs (AMD EPYC).", "RPBE states of a free atom in the DFT code (1 atoms): 86 s on 8 vCPUs (AMD EPYC).", "RPBE single points for the adatom's vibrations in the DFT code, 6 runs (81 atoms): 27 to 41 s each on one H100.", "r²SCAN+rVV10 single point of a clean slab, with the search for lower states, in the DFT code (80 atoms): 855 s on 16 vCPUs (Intel Xeon).", "r²SCAN+rVV10 states of a free atom in the DFT code (1 atoms): 201 s on 8 vCPUs (AMD EPYC).", "r²SCAN+rVV10 points that settle a minimum, and its search for lower states, in the DFT code, 3 runs (81 atoms): 40 to 42 s each on one H100.", "r²SCAN+rVV10 points that settle a saddle, and its search for lower states, in the DFT code, 4 runs (81 atoms): 48 to 79 s each on one H100."]}